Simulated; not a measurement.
{"molecule": "TiOBr2", "what": "The cross section and rate for the ionisation of dibromooxotitanium by electrons, with its polarisability, in the gas", "formula": "Br2OTi", "about": "Each species is calculated as one molecule in vacuum, in its lowest form found. Molecules are chosen to fill series, and some have never been made.", "series": ["The ions of MOBr2, in the gas", "The ions of Ti(O)X2, in the gas", "The ions of TiOBrₙ, in the gas"], "method": {"structure": "The lowest form found of the neutral, a singlet, from starts that the learned potential OrbMol-v2 proposed. It was relaxed in ωB97X-D3(BJ), in PySCF.", "cross_section": "The binary-encounter-Bethe (BEB) model of Kim and Rudd (Phys. Rev. A 50, 3954), a formula with no fitted constant, on the binding and kinetic energies of Hartree–Fock orbitals from PySCF 2.15.1. Those are in def2-TZVP. The level with the largest share (94%) of the orbital that ωB97X-D3(BJ)'s ion lacks is moved to ωB97M-V's vertical ionisation energy, as is any that lies above that, and the others keep Hartree–Fock's energies, which are often too deep. The rates depend strongly on those levels, so they're rougher than the peak. It's the total over all the ions that a collision gives, but leaves out excitation followed by autoionisation. Orbitals of like energies are listed together. Atoms beyond Ne have that basis uncontracted, and SBKJC core potentials, after Huo and Kim (Chem. Phys. Lett. 319, 576). Ionisation from those cores is left out.", "on_G₀W₀'s_levels": "The same sum, on ωB97X-D3(BJ)'s orbitals in that basis, with their binding energies from PySCF's G₀W₀ (density-fitted, by analytic continuation), and with no level moved. Each estimates a band of the photoelectron spectrum, without spin–orbit coupling, though beyond about 20 eV a real band often breaks up into satellites. Levels that DFT puts deeper than 40 eV only keep DFT's energies, and are marked so. A level's make-up is Löwdin's, in the free atoms' orbitals.", "dipole_and_polarisability": "ωB97M-V without its VV10 term, in PySCF, with all electrons in x2c-TZVPPall and diffuse functions. The polarisability is the electronic part alone, from the dipole in small static fields."}, "checks_against_measurements": ["On 1 measured peak cross section of a transition metal's compound, BEB on Hartree–Fock's levels is off by 0.30 Å² (2.0%), but that is too few to judge. BEB on G₀W₀'s levels is off by 9.7%.", "The rates, and the cross sections away from the peak, aren't checked.", "On 23 measured first photoelectron bands of transition metals' compounds (mostly closed shells), G₀W₀ is off by a mean of 0.25 eV (2.6%) and at most 0.7 eV, which passes the limit of 5% that was set beforehand. Their deeper levels aren't checked.", "On 16 measured polarisabilities (of hydrides, halides, three metallocenes and OsO4), ωB97M-V is off by a mean of 0.31 Å³ (3.6%), which passes the limit of 6% that was set beforehand, as do its trends. It had no case like this one, so this counts as unchecked."], "vertical_ionisation_energy_eV": {"ωB97M-V": 10.99, "PBE0-D3(BJ)": 10.62, "r²SCAN-D4": 10.43, "B2GP-PLYP-D3(BJ)": 10.89, "CCSD(T)": 10.97}, "Hartree–Fock_orbitals_[binding_eV,kinetic_eV,electrons]": [[11.6, 20.7, 2, "moved to the ionisation energy"], [12.1, 18.2, 4], [12.1, 19.7, 2], [12.9, 24.6, 2], [13.8, 22.1, 2], [14.8, 59.4, 2], [15.1, 56.5, 2], [15.4, 75.3, 2], [28.1, 14.3, 4], [33.8, 85.8, 2], [54.4, 65.7, 6], [84.5, 37.4, 2], [560.5, 794.6, 2]], "BEB_cross_section_Å²": {"12 eV": 0.134, "15 eV": 1.75, "20 eV": 4.82, "30 eV": 8.49, "50 eV": 11.2, "70 eV": 11.7, "100 eV": 11.3, "200 eV": 8.87, "500 eV": 5.2, "1000 eV": 3.15}, "its_peak": {"eV": 70, "Å²": 11.7}, "BEB_rate_coefficient_for_Maxwellian_electrons_m³_per_s": {"kT = 2 eV": {"value": 2.3e-16, "with_the_methods'_highest_and_lowest_ionisation_energies": [2.3e-16, 2.6e-16]}, "kT = 3 eV": {"value": 2.2e-15, "with_the_methods'_highest_and_lowest_ionisation_energies": [2.2e-15, 2.4e-15]}, "kT = 5 eV": {"value": 1.6e-14, "with_the_methods'_highest_and_lowest_ionisation_energies": [1.6e-14, 1.7e-14]}, "kT = 10 eV": {"value": 8.5e-14, "with_the_methods'_highest_and_lowest_ionisation_energies": [8.5e-14, 8.7e-14]}}, "on_G₀W₀'s_levels": {"G₀W₀_levels_[binding_eV,kinetic_eV,electrons,make-up]": [[11.0, 22.2, 2, "92% Br 4p"], [11.4, 18.0, 2, "95% Br 4p"], [11.5, 21.8, 4, "88% Br 4p"], [11.9, 26.1, 2, "85% Br 4p"], [12.8, 24.3, 2, "80% Br 4p"], [13.5, 76.8, 2, "64% O 2p, 23% Ti 3d"], [13.6, 61.5, 4, "66% O 2p, 27% Ti 3d"], [24.0, 14.7, 4, "92% Br 4s"], [28.2, 87.4, 2, "81% O 2s"], [46.6, 64.8, 6, "97% Ti 3p", "DFT's"], [71.8, 36.8, 2, "97% Ti 3s", "DFT's"], [524.1, 793.8, 2, "100% O 1s", "DFT's"]], "BEB_cross_section_Å²": {"12 eV": 0.337, "15 eV": 2.47, "20 eV": 5.78, "30 eV": 9.76, "50 eV": 12.6, "70 eV": 13.1, "100 eV": 12.6, "200 eV": 9.86, "500 eV": 5.76, "1000 eV": 3.49}, "its_peak": {"eV": 68, "Å²": 13.1}, "BEB_rate_coefficient_for_Maxwellian_electrons_m³_per_s": {"kT = 2 eV": 3.2e-16, "kT = 3 eV": 2.9e-15, "kT = 5 eV": 2e-14, "kT = 10 eV": 9.9e-14}, "agreement": "Its first level, at 10.98 eV, is 1% below ωB97M-V's vertical ionisation energy without its spin–orbit shift. Its peak is 12% above that on Hartree–Fock's levels, and its rate at kT = 3 eV is 31% above theirs."}, "in_ωB97M-V": {"dipole_moment_D": 0.54, "mean_polarisability_Å³": 11.8}, "atoms_in_ωB97X-D3(BJ)_Å": "Ti 0.000 0.000 0.000; O -0.396 -0.047 -1.522; Br 1.751 1.486 0.558; Br -1.212 -1.446 1.425", "run_times": ["ωB97X-D3(BJ) relaxations of a neutral species, with its vibrations, and its single points in four functionals and with spin–orbit coupling, and its ions at that structure, its Hartree–Fock orbitals and its dipole in small fields, in PySCF (4 atoms): 671 s on 4 vCPUs (AMD EPYC).", "ωB97X-D3(BJ) single points of a neutral and its cation, with the neutral's Hartree–Fock orbitals and G0W0 levels, in PySCF (4 atoms): 73 s on 4 vCPUs (Intel Xeon)."]}